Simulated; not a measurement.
{"material": "amorphous SiO₂/largely crystalline HfO₂ with an oxide layer of 75% B and 25% Sm", "family": "dipole layers between amorphous silica and largely crystalline hafnia", "design": {"dopant": "Sm", "codopant": "B", "share": 75}, "added_cations_1e14_per_cm2": {"B": 5.44, "Sm": 1.81}, "method": "Learned potentials made this structure. NEP89 quenched the two films, and PET-MAD relaxed them, and then, with every mass set to 25 u, melted the middle of the stack at 5000 K, held it at 3200 K for 4.5 ps, cooled it to 1400 K in 9 ps and then to 100 K, and relaxed it. r²SCAN in our DFT code at 500 eV (PAW, Γ point, dipole correction) then relaxed it for up to 12 steps, towards 0.12 eV/Å. Atoms tagged 0 stayed where the potentials put them, and those tagged 2 moved as one body. The undoped stacks' and crystalline oxides' values were calculated beforehand in our DFT code, with the same PAW files. A threshold shift is the vacuum step of a blank, which is the same stack with a layer of HfO₂, less this stack's. The learned potential is poor for open 4f shells, so it melted Y in place of Sm, and only the DFT relaxation tells the two apart. There Sm is trivalent, with its 4f electrons held in the core, so their levels are left out of the gap.", "check_against_measurements": "This method missed its check: for six elements, differences between mean shifts were 0.32 V off, where 0.25 was allowed and predicting no change gives 0.44. That supports a large change's direction, and not its size. The other quantities are unchecked. No measured shift was compared for B. No measured shift was compared for Sm.", "limits": "There is no silicon channel, gate metal or fixed charge, and the layer was put at the interface by hand. The potentials have no explicit long-range electrostatics. PET-MAD's energies favour large dipoles more than r²SCAN's do, so it probably exaggerates differences between layers. The slab's free faces can set its gap. The melt's height is fixed by an assumed volume for each oxide, which the added thickness mostly repeats.", "note": "This is one small glass. Its step scatters from glass to glass by 0.6 to 1.2 V, depending on the layer, so only the mean of many is a prediction. A state's shares are as our DFT code divides it among the atoms, and another division would give other shares.", "caution": "Some of these results are doubtful; see the notes after them.", "zero_of_the_shifts": "The blank only adds HfO₂ to HfO₂, which should shift nothing, yet its vacuum step lies 0.26 ± 0.05 V from that of the stack with no layer, for an unknown cause. So the zero of these shifts is unsure by about that much, and those from the blank were mostly more negative than the measured ones. This layer's mean shift is negative from the blank and positive from the stack with no layer, so the calculation doesn't show which way it moves a threshold.", "threshold_shift_of_all_cells_V": {"mean": -0.208, "standard_error": 0.078, "cells": 127, "mean_from_the_stack_with_no_layer": 0.052}, "r2SCAN": {"vacuum_step_hafnia_less_silica_eV": -1.816, "slab_gap_eV": 3.643, "highest_filled_state_shares": {"Si": 0.0, "O": 0.95, "Hf": 0.02, "Sm": 0.02, "B": 0.01}, "lowest_empty_state_shares": {"Si": 0.0, "O": 0.38, "Hf": 0.61, "Sm": 0.0, "B": 0.0}, "threshold_shift_V": 0.575, "largest_force_left_eV_per_angstrom": 0.11, "dopants": {"B": {"effective_coordination_number": 2.95, "oxygen_bond_angstrom": 1.367, "share_of_its_oxygens_on_Si": 0.38, "share_of_its_oxygens_on_Hf": 0.56}, "Sm": {"effective_coordination_number": 5.9, "oxygen_bond_angstrom": 2.326, "share_of_its_oxygens_on_Si": 0.5, "share_of_its_oxygens_on_Hf": 0.7}}, "Si_O_Si_bridges": 42, "oxygens_on_one_Si": 12, "O_O_bonds": 0}, "structure_from_the_learned_potentials": {"cell_angstrom": [10.5, 10.5, 29.0], "elements": "Si Si O O O O Si Si O Si Si Si O O Si O O O O O Si Si Si O Si Si O O Si Si O Si O O O O O Si Si O O O O O O O O O O O Si O Si O O O Si O O O Si O O O O O O O O Si Si O O O O O Hf Hf Hf O O O Hf O O O O O Hf O Hf O Hf O O O O Hf O O Hf O Hf Hf Hf O O Hf Hf O Hf O O O O O Hf O O O O O Hf Hf Hf O Hf O Hf O O O O O O Hf O O O O O Hf O Hf O O O Sm B O O O B O Sm O B B O O O B O B", "tags": "11101110100010000010101010011111000100001110011001001010010111100110010111211111121212222121212112221222111211222212111221212112221111222222112111111111111111111111", "positions_angstrom": [[0.605, 1.444, 10.419], [8.139, 1.129, 9.312], [1.892, 5.657, 9.67], [2.651, 1.291, 7.314], [4.44, 0.152, 12.73], [7.354, 9.596, 12.846], [4.199, 9.173, 12.264], [8.625, 1.405, 6.204], [7.803, 7.072, 12.837], [2.862, 2.906, 7.244], [1.826, 6.92, 8.597], [10.411, 3.842, 6.155], [3.745, 8.219, 13.585], [6.499, 3.457, 7.478], [7.624, 4.631, 7.522], [4.256, 3.054, 6.323], [7.015, 5.874, 6.698], [8.949, 10.359, 5.782], [5.465, 8.309, 11.7], [7.37, 8.236, 5.656], [7.118, 9.511, 14.473], [3.783, 0.12, 7.351], [2.308, 4.091, 9.973], [3.461, 9.398, 6.32], [7.073, 8.27, 11.903], [7.291, 8.768, 8.862], [8.755, 1.414, 7.848], [8.27, 4.219, 13.939], [9.431, 4.353, 12.834], [7.45, 3.989, 10.39], [8.425, 9.817, 15.266], [3.588, 6.587, 13.701], [2.096, 7.242, 5.451], [6.136, 8.044, 7.972], [7.091, 1.838, 5.718], [2.076, 6.092, 13.504], [9.135, 4.276, 7.067], [0.604, 6.722, 5.938], [6.324, 7.329, 6.509], [3.176, 3.6, 8.703], [4.795, 3.393, 13.423], [0.052, 3.214, 13.021], [7.363, 2.409, 9.946], [7.843, 4.937, 9.085], [9.776, 2.42, 5.572], [7.621, 8.165, 10.366], [1.546, 8.348, 9.268], [1.421, 3.504, 6.738], [3.222, 7.095, 7.774], [8.692, 4.258, 11.406], [3.409, 7.758, 6.296], [8.639, 8.682, 7.903], [4.692, 4.302, 12.09], [4.869, 7.239, 5.787], [2.998, 9.12, 11.188], [10.0, 7.893, 5.673], [8.78, 8.806, 6.255], [1.508, 0.385, 9.615], [7.026, 10.352, 9.11], [6.017, 4.303, 11.115], [0.606, 1.734, 13.326], [4.529, 5.841, 12.643], [1.047, 3.011, 10.109], [5.224, 0.85, 7.127], [3.758, 9.966, 8.812], [10.308, 5.705, 13.07], [3.317, 3.988, 11.244], [0.204, 5.249, 5.318], [0.657, 6.54, 7.556], [2.468, 9.598, 9.748], [5.748, 2.313, 6.606], [9.524, 1.053, 10.21], [3.11, 4.531, 17.861], [7.864, 0.819, 17.23], [7.857, 2.566, 23.677], [4.143, 6.386, 15.242], [9.794, 7.505, 19.351], [2.028, 2.82, 18.261], [4.996, 7.88, 19.488], [7.092, 4.472, 15.973], [3.102, 2.772, 16.021], [2.607, 6.07, 23.67], [1.934, 9.656, 17.959], [10.299, 2.569, 23.62], [3.68, 2.784, 19.749], [7.859, 6.064, 23.672], [2.6, 9.57, 23.674], [10.253, 7.821, 21.663], [9.004, 7.818, 23.25], [9.966, 6.71, 17.291], [6.417, 9.566, 22.149], [5.68, 4.156, 18.068], [9.004, 0.815, 23.252], [3.516, 6.485, 19.212], [7.53, 4.312, 21.86], [5.943, 6.115, 20.082], [8.414, 8.752, 18.928], [3.751, 0.817, 23.25], [5.003, 0.816, 21.665], [7.532, 0.813, 21.864], [9.566, 0.794, 16.036], [5.004, 7.815, 21.663], [3.751, 7.819, 23.247], [3.753, 4.318, 23.251], [7.649, 0.034, 18.988], [3.592, 9.411, 19.436], [0.586, 6.206, 15.318], [1.167, 6.071, 22.144], [4.346, 0.825, 19.63], [8.84, 5.91, 19.77], [6.417, 6.065, 22.148], [7.531, 7.817, 21.862], [5.003, 4.316, 21.667], [10.254, 0.817, 21.664], [9.318, 0.879, 19.532], [10.3, 6.07, 23.617], [4.539, 4.69, 19.516], [3.09, 9.078, 16.438], [0.903, 2.653, 19.988], [2.281, 7.821, 21.855], [2.282, 0.82, 21.858], [10.087, 0.863, 14.131], [6.416, 2.563, 22.15], [7.091, 2.766, 17.38], [1.164, 9.57, 22.144], [0.75, 10.003, 20.037], [4.772, 8.329, 15.851], [10.295, 9.57, 23.619], [1.168, 2.569, 22.146], [2.606, 2.57, 23.675], [1.986, 1.869, 14.235], [5.541, 8.01, 17.58], [6.116, 9.616, 20.075], [1.226, 7.914, 18.576], [5.042, 9.566, 23.617], [9.004, 4.314, 23.247], [5.048, 2.566, 23.623], [5.05, 6.07, 23.623], [7.852, 9.566, 23.682], [2.282, 4.319, 21.86], [0.902, 2.117, 16.432], [9.823, 4.19, 19.58], [10.254, 4.315, 21.661], [1.692, 6.012, 18.192], [5.657, 2.284, 15.993], [8.301, 3.234, 18.919], [0.559, 4.303, 17.974], [4.431, 1.464, 14.409], [9.878, 6.591, 15.952], [2.831, 0.971, 18.21], [1.039, 1.094, 11.934], [8.794, 6.777, 15.106], [10.311, 0.449, 20.271], [6.063, 1.474, 18.941], [4.799, 4.292, 16.037], [6.74, 7.868, 14.746], [0.794, 6.0, 13.96], [8.037, 3.842, 15.225], [0.262, 10.156, 17.094], [8.649, 2.78, 15.858], [5.69, 10.04, 15.076], [1.924, 2.283, 15.572], [0.938, 5.862, 20.002], [7.833, 7.133, 14.231]]}, "structure_after_r2SCAN": {"cell_angstrom": [10.5, 10.5, 29.0], "elements": "Si Si O O O O Si Si O Si Si Si O O Si O O O O O Si Si Si O Si Si O O Si Si O Si O O O O O Si Si O O O O O O O O O O O Si O Si O O O Si O O O Si O O O O O O O O Si Si O O O O O Hf Hf Hf O O O Hf O O O O O Hf O Hf O Hf O O O O Hf O O Hf O Hf Hf Hf O O Hf Hf O Hf O O O O O Hf O O O O O Hf Hf Hf O Hf O Hf O O O O O O Hf O O O O O Hf O Hf O O O Sm B O O O B O Sm O B B O O O B O B", "tags": "11101110100010000010101010011111000100001110011001001010010111100110010111211111121212222121212112221222111211222212111221212112221111222222112111111111111111111111", "positions_angstrom": [[0.539, 1.49, 10.358], [8.089, 1.156, 9.3], [1.877, 5.674, 9.664], [2.651, 1.291, 7.314], [4.508, 0.359, 12.445], [7.266, 9.615, 12.741], [4.184, 9.373, 12.075], [8.625, 1.405, 6.204], [7.53, 7.063, 12.778], [2.862, 2.906, 7.244], [1.826, 6.92, 8.597], [10.411, 3.842, 6.155], [3.746, 8.475, 13.435], [6.499, 3.457, 7.478], [7.624, 4.631, 7.522], [4.256, 3.054, 6.323], [7.015, 5.874, 6.698], [8.949, 10.359, 5.782], [5.376, 8.436, 11.471], [7.37, 8.236, 5.656], [7.002, 9.607, 14.359], [3.783, 0.12, 7.351], [2.264, 4.105, 9.938], [3.461, 9.398, 6.32], [6.956, 8.296, 11.81], [7.291, 8.768, 8.862], [8.755, 1.414, 7.848], [8.248, 4.357, 13.892], [9.378, 4.509, 12.766], [7.374, 4.01, 10.373], [8.312, 9.922, 15.145], [3.426, 6.863, 13.515], [2.096, 7.242, 5.451], [6.136, 8.044, 7.972], [7.091, 1.838, 5.718], [1.884, 6.52, 13.261], [9.135, 4.276, 7.067], [0.604, 6.722, 5.938], [6.324, 7.329, 6.509], [3.176, 3.6, 8.703], [4.654, 3.639, 13.426], [0.113, 3.476, 12.944], [7.284, 2.431, 9.921], [7.843, 4.937, 9.085], [9.776, 2.42, 5.572], [7.622, 8.138, 10.336], [1.522, 8.371, 9.212], [1.421, 3.504, 6.738], [3.222, 7.095, 7.774], [8.617, 4.256, 11.381], [3.409, 7.758, 6.296], [8.639, 8.682, 7.903], [4.593, 4.462, 12.037], [4.869, 7.239, 5.787], [2.872, 9.242, 11.158], [10.0, 7.893, 5.673], [8.78, 8.806, 6.255], [1.437, 0.427, 9.556], [7.026, 10.352, 9.11], [5.941, 4.384, 11.092], [0.42, 1.915, 13.228], [4.352, 6.026, 12.506], [0.991, 3.048, 10.029], [5.224, 0.85, 7.127], [3.758, 9.966, 8.812], [10.149, 5.934, 12.907], [3.242, 4.019, 11.229], [0.204, 5.249, 5.318], [0.657, 6.54, 7.556], [2.403, 9.647, 9.683], [5.748, 2.313, 6.606], [9.462, 1.098, 10.202], [2.795, 4.75, 17.721], [7.58, 1.004, 17.025], [7.498, 2.814, 23.518], [3.867, 6.664, 15.088], [9.523, 7.758, 19.193], [1.708, 3.05, 18.139], [4.67, 8.106, 19.333], [6.866, 4.661, 15.809], [2.83, 2.951, 15.913], [2.248, 6.318, 23.512], [1.701, 9.87, 17.744], [9.94, 2.816, 23.461], [3.373, 3.014, 19.604], [7.5, 6.312, 23.513], [2.242, 9.817, 23.516], [9.894, 8.069, 21.504], [8.645, 8.066, 23.091], [9.801, 6.858, 17.133], [6.058, 9.813, 21.991], [5.399, 4.362, 17.942], [8.646, 1.063, 23.093], [3.216, 6.731, 19.009], [7.171, 4.56, 21.702], [5.608, 6.352, 19.93], [8.083, 8.887, 18.659], [3.392, 1.065, 23.091], [4.644, 1.064, 21.506], [7.173, 1.061, 21.705], [9.302, 1.013, 15.892], [4.644, 8.063, 21.504], [3.392, 8.066, 23.088], [3.394, 4.566, 23.093], [7.293, 0.147, 18.736], [3.272, 9.64, 19.273], [0.439, 6.498, 15.13], [0.808, 6.318, 21.985], [4.031, 1.055, 19.467], [8.541, 6.174, 19.58], [6.058, 6.312, 21.99], [7.172, 8.065, 21.703], [4.644, 4.564, 21.508], [9.895, 1.065, 21.505], [8.896, 1.0, 19.408], [9.941, 6.318, 23.458], [4.226, 4.924, 19.347], [2.91, 9.456, 16.198], [0.55, 2.87, 19.844], [1.922, 8.069, 21.697], [1.923, 1.068, 21.7], [9.713, 1.226, 13.957], [6.057, 2.811, 21.991], [6.817, 2.97, 17.266], [0.806, 9.818, 21.986], [0.381, 10.204, 19.895], [4.559, 8.576, 15.684], [9.936, 9.818, 23.46], [0.809, 2.817, 21.988], [2.247, 2.817, 23.517], [1.755, 1.852, 14.204], [5.266, 8.3, 17.444], [5.788, 9.839, 19.924], [0.966, 8.154, 18.365], [4.683, 9.813, 23.459], [8.645, 4.562, 23.088], [4.689, 2.813, 23.465], [4.691, 6.317, 23.464], [7.493, 9.814, 23.524], [1.923, 4.567, 21.702], [0.621, 2.329, 16.312], [9.492, 4.438, 19.427], [9.895, 4.563, 21.503], [1.373, 6.233, 18.024], [5.422, 2.438, 15.891], [7.982, 3.422, 18.852], [0.243, 4.514, 17.833], [4.216, 1.574, 14.271], [9.715, 6.766, 15.794], [2.498, 1.203, 18.09], [0.923, 1.2, 11.896], [8.6, 6.864, 14.998], [9.933, 0.644, 20.123], [5.738, 1.644, 18.72], [4.522, 4.513, 15.842], [6.569, 7.993, 14.687], [0.631, 6.318, 13.764], [7.888, 4.04, 15.159], [0.013, 10.396, 16.947], [8.469, 3.016, 15.87], [5.586, 10.208, 14.916], [1.679, 2.406, 15.488], [0.62, 6.12, 19.843], [7.609, 7.198, 14.157]]}, "notes_on_the_results": {"known_limit": "Where our DFT code holds a lanthanide's 4f shell in the core, it uses pslibrary's PAW files with an added f projector. That projector was set by agreement with VASP, so a repeat in VASP isn't wholly independent. "}, "run_times": ["melt and quench of 2 cells with the learned potential PET-MAD, 64 runs (164 atoms): 2,184 to 7,458 s each on 4 vCPUs (AMD EPYC, Intel Xeon).", "r²SCAN relaxation in our DFT code, 128 runs (164 atoms): 127 to 865 s each on 16 vCPUs (AMD EPYC, Intel Xeon).", "HSE06 single point in our DFT code, 4 runs (164 atoms): 640 to 742 s each on 16 vCPUs (AMD EPYC, Intel Xeon)."]}